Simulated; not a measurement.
{"formula": "Ca2FeGe2", "space_group": "C2/m", "property": "electric field gradients and quadrupole couplings", "method": {"name": "r²SCAN", "program": "dft", "known_error": "In our tests on 74 crystals, none a known magnet or with a U, 83 quadrupole couplings lay typically 10% from the measured ones, but small ones can be far off, and in four salts with nearly degenerate d orbitals Fe's Mössbauer splittings were mostly 1.6 to 3 times too large."}, "notes": ["The gradients are for atoms at rest. Vzz is the tensor's principal value of largest size. A coupling is the size of eQVzz/h, for the isotope's tabulated quadrupole moment Q (Stone, IAEA, INDC(NDS)-0833, 2021). A site's number counts its element's sites in the structure's order.", "The gradients are those of the magnetic state, whose order, uneven filling of the orbitals or slight distortion can give a site a gradient or an asymmetry that the structure's symmetry forbids. Where it makes a site's atoms differ, the largest is given. An NQR line leaves out the hyperfine field of that order, which would split it.", "The remaining notes are on the crystal's structure and ground state.", "r²SCAN puts the magnetic metals Cr, Fe and Co too low in energy beside many of their compounds, so one that has been made can seem unstable, most of all where that element is among its competing phases.", "r²SCAN can give a metal moments that are too large, or that the real one lacks, and can choose the wrong order."], "caution": "Some of these results are doubtful; see the notes after them.", "structure": {"cell": {"a": 10.876, "b": 4.371, "c": 10.428, "beta": 119.33}, "sites": [["Ca", "4i", 0.0028, 0, 0.1715], ["Ca", "4i", 0.1834, 0, 0.6039], ["Fe", "4i", 0.2792, 0, 0.133], ["Ge", "4i", 0.3453, 0, 0.9315], ["Ge", "4i", 0.5079, 0, 0.3774]], "relaxed_in": "r²SCAN", "starting_structure": "a calculated one from the Alexandria database"}, "values": {"sites": {"Ca1": {"Vzz_1e21_V_per_m2": 0.9, "asymmetry": 0.62, "Vzz_axis": "towards a neighbouring Fe", "isotope": "43Ca", "quadrupole_coupling_size_MHz": 0.885, "highest_NQR_line_MHz": 0.182}, "Ca2": {"Vzz_1e21_V_per_m2": -1.44, "asymmetry": 0.14, "Vzz_axis": "towards a neighbouring Ge", "isotope": "43Ca", "quadrupole_coupling_size_MHz": 1.42, "highest_NQR_line_MHz": 0.303}, "Fe": {"Vzz_1e21_V_per_m2": 1.73, "asymmetry": 0.84}, "Ge1": {"Vzz_1e21_V_per_m2": 11.9, "asymmetry": 0.62, "isotope": "73Ge", "quadrupole_coupling_size_MHz": 56.5, "highest_NQR_line_MHz": 9.12}, "Ge2": {"Vzz_1e21_V_per_m2": 11.8, "asymmetry": 0.33, "isotope": "73Ge", "quadrupole_coupling_size_MHz": 56.1, "highest_NQR_line_MHz": 9.28}}}, "ground_state": {"method": "r²SCAN", "program": "dft", "energy_above_hull_meV_per_atom": 102, "magnetic_order": "antiferromagnetic"}, "notes_on_the_results": {"notes": ["At Fe, Ge1 and Ge2, a coarser mesh of k-points may change the gradient by up to a quarter, or by 0.04 × 10²¹ V/m² where it is small.", "Where the asymmetry is near 1, Vzz's sign and axis say little.", "The remaining notes are on the crystal's structure and ground state.", "In its magnetic order, a distortion strains the crystal by up to 0.4% and shifts atoms by up to 0.03 Å, which is averaged out in the structure that is given."]}, "run_times": {"this_property": ["r²SCAN single point with electric field gradients, 2 runs (20 atoms, spin-polarised): 5.9 min (240 k-points) and 7.1 min (462 k-points) on 16 vCPUs (Intel Xeon)."]}}